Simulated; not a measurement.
{"material": "C2/m TaAs₂(20-1) on P6₂22 TaGe₂(10-10)", "family": "joints between two conductors", "design": {"substrate": "TaGe2", "film": "TaAs2", "fit": 1}, "method": "One abrupt interface between two stoichiometric slabs in vacuum, at 0 K, with the film strained to the substrate. Indices are on the axes of each space group's standard setting. Each crystal was relaxed beforehand in r²SCAN+rVV10 in VASP. The learned potential PET-MAD ranked its faces and endings, and with D3 chose the arrangement, and but for magnetic metals and some other magnets set the film's thinning and inner displacements and each slab's far face, which DFT holds as they are. r²SCAN+rVV10 in our DFT code (PAW, 480 eV, dipole correction) relaxed up to 6 Å on each side of the interface, and the same atoms of each slab alone, for up to three pairs of endings. The values are those of the pair with the highest work of separation less the cost of its two cuts, which is the potential's less what the bare slabs gain in DFT.", "check_against_measurements": {"summary": "The works were compared with published values for 30 pairs. The 6 pairs of solid elements, whose values rest on estimated surface energies, were 0.27 J/m² off (root mean square), but the 24 of a metal on a carbide, nitride or boride, mostly measured as liquid drops and then raised by 28% (the median by which the solid metals' calculated surface energies exceed their liquids' measured surface tensions), were 1.3 J/m² too high on average, and their differences hardly beat predicting none (1.15 against 1.26 J/m²). The work functions of 41 faces, nearly all of elements, were 0.31 eV off, and 0.11 eV too low on average. Works between other compounds, and the distance, are unchecked. About a fifth of the library was added after this comparison: most of its magnets, ordered alloys and semimetals, every crystal of over 24 atoms, and those with Pr, Nd or a noble gas.", "properties": {"work of separation": {"bar": "missed, with an error in a change of 1.18 J/m², against a bar of 0.45 and 1.44 for predicting no change", "least_change_taken_as_resolved": "1.45 J/m²"}, "contact potential": {"bar": "missed, with an error in a change of 0.41 eV, against a bar of 0.30 and 0.82 for predicting no change", "least_change_taken_as_resolved": "0.45 eV"}}}, "warnings": ["Nothing tests how far the two crystals would react in time, or whether this interface could be grown. Other faces, endings or oxygen contents can give very different values."], "caution": "Some of these results are doubtful; see the notes after them.", "substrate": {"formula": "TaGe2", "space_group": "P6_222", "lattice_lengths_A": [4.948, 4.948, 6.731], "face": "(10-10)", "cells_in_the_ending": 1, "outer_planes_before_relaxing": "Ta, Ge₂ at 0.7 Å, Ge at 1.4 Å, Ta₂ at 2.1 Å", "on_the_relaxed_bare_face": "each element's outermost atom lies at a depth of 0.0 Å for Ta and 0.1 Å for Ge", "bare_work_function_eV": 4.0}, "film": {"formula": "TaAs2", "space_group": "C2/m", "lattice_lengths_A": [9.348, 3.406, 7.78], "face": "(20-1)", "cells_in_the_ending": 1, "outer_planes_before_relaxing": "As₂, Ta at 0.8 Å, Ta at 1.9 Å, As₂ at 2.6 Å", "on_the_relaxed_bare_face": "each element's outermost atom lies at a depth of 0.0 Å for As and 0.9 Å for Ta", "note": "The lattice lengths are the unstrained crystal's, and the bare levels the strained film's.", "bare_work_function_eV": 5.3}, "fit": "3 cells of TaAs₂(20-1) on 2 of TaGe₂(10-10), with [1-32] along [1-21-3], in 66.6 Å² and 108 atoms; the film is strained by −1.0% and −3.1% in the plane and +1.1% along its normal", "values": {"work_of_separation_J_per_m2": 2.19, "shortest_distance_across_A": 2.48, "contact_potential_eV": 1.3}, "standard_errors": {}, "definitions": {"work_of_separation_J_per_m2": "The energy to part the interface into two relaxed slabs, with the film still strained.", "shortest_distance_across_A": "The shortest distance between an atom of the substrate and one of the film.", "contact_potential_eV": "The film's work function less the substrate's, on the bare faces that join."}, "search": ["the learned potential PET-MAD, with D3's dispersion, relaxed 32 placings of 2 pairs of endings, and has a work of separation of 2.49 J/m² for this one", "TaGe₂ ends, before relaxing and in one cell of its face, in Ta, Ge₂ at 0.7 Å, Ge at 1.4 Å, Ta₂ at 2.1 Å", "TaAs₂ ends, before relaxing and in one cell of its face, in As₂, Ta at 0.8 Å, Ta at 1.9 Å, As₂ at 2.6 Å"], "other_endings": ["in the same DFT with TaGe₂ ending in Ge₂, Ge at 0.7 Å, Ta₂ at 1.4 Å, Ge at 2.2 Å, which ranks 0.56 J/m² behind: contact potential +0.55 eV and work of separation 1.61 J/m², with a bare work function of 4.75 eV for TaGe₂ and As–Ge nearest across (its joined cell's furthest atom, of Ge, moved 1.07 Å)"], "bonding": "shortest distance across 2.48 Å (As–Ta, the film's atom first); contacts within 1.17 times their covalent radii and 0.7 Å of both atoms' shortest: As–Ta 4.5 per nm² at 2.48–2.82 Å, As–Ge 4.5 per nm² at 2.54–2.61 Å, Ta–Ge 1.5 per nm² at 3.05 Å, Ta–Ta 1.5 per nm² at 3.24 Å", "structure": {"cell_A": [[4.948, 6.731, 0.0], [-4.948, 6.731, 0.0], [0.0, 0.0, 40.32]], "symbols": "Ge Ge Ge Ta Ta Ge Ge Ge Ta Ge Ge Ge Ta Ta Ge Ge Ge Ta Ge Ge Ge Ta Ta Ge Ge Ge Ta Ge Ge Ge Ta Ta Ge Ge Ge Ta Ge Ge Ge Ta Ta Ge Ge Ge Ta Ge Ge Ge Ta Ta Ge Ge Ge Ta As As Ta Ta As As As As Ta Ta As As As As Ta Ta As As As As Ta Ta As As As As Ta Ta As As As As Ta Ta As As As As Ta Ta As As As As Ta Ta As As As As Ta Ta As As", "substrate_atoms": 54, "positions_from_the_learned_potential_A": [[-3.95, 6.79, 7.17], [-0.98, 11.17, 7.15], [-2.46, 8.98, 7.81], [-1.31, 6.75, 8.62], [1.31, 4.47, 8.62], [0.01, 2.24, 9.07], [-1.2, 11.18, 9.97], [-3.75, 6.76, 9.97], [-2.48, 8.97, 10.75], [-1.21, 6.72, 11.39], [1.22, 4.5, 11.39], [-0.0, 2.24, 12.05], [-3.71, 6.73, 12.84], [-1.24, 11.22, 12.84], [-2.47, 8.98, 13.58], [1.26, 4.5, 14.28], [-1.26, 6.72, 14.27], [-0.01, 2.25, 14.94], [-3.71, 6.74, 15.69], [-1.26, 11.2, 15.71], [-2.51, 8.96, 16.3], [-1.26, 6.76, 17.06], [1.24, 4.46, 17.07], [-0.03, 2.28, 18.06], [-1.36, 11.34, 18.71], [-3.76, 6.72, 18.64], [-2.33, 8.99, 19.01], [0.99, 6.79, 7.17], [-0.98, 4.44, 7.15], [2.48, 8.98, 7.81], [3.64, 6.75, 8.62], [1.31, 11.2, 8.62], [0.01, 8.97, 9.07], [-1.2, 4.45, 9.97], [1.2, 6.76, 9.97], [2.47, 8.97, 10.75], [3.74, 6.72, 11.39], [1.22, 11.23, 11.39], [-0.0, 8.97, 12.05], [1.24, 6.73, 12.84], [-1.24, 4.49, 12.84], [2.47, 8.98, 13.58], [1.27, 11.22, 14.27], [3.68, 6.71, 14.28], [-0.0, 8.98, 14.94], [1.24, 6.74, 15.72], [-1.23, 4.48, 15.72], [2.5, 8.98, 16.32], [3.74, 6.73, 17.08], [1.22, 11.22, 17.04], [0.0, 8.98, 17.85], [-1.5, 4.68, 18.7], [1.5, 6.58, 18.67], [2.32, 9.08, 19.04], [1.83, 5.9, 33.17], [1.83, 9.68, 32.93], [3.48, 7.79, 32.22], [-3.11, 5.0, 31.18], [-1.47, 3.07, 30.55], [1.83, 6.95, 30.3], [-3.11, 5.27, 28.46], [-1.46, 2.42, 28.23], [1.84, 7.21, 27.61], [-1.46, 4.43, 26.49], [1.84, 9.22, 25.87], [3.49, 6.37, 25.65], [-1.45, 4.7, 23.82], [1.83, 8.57, 23.53], [3.49, 6.62, 22.92], [1.83, 10.55, 21.83], [-1.38, 1.89, 21.17], [1.78, 5.73, 21.02], [0.18, 12.63, 33.17], [0.18, 2.95, 32.93], [-3.12, 7.79, 32.22], [0.18, 5.0, 31.18], [1.83, 3.07, 30.55], [-4.76, 6.95, 30.3], [0.19, 5.27, 28.46], [-3.11, 9.15, 28.23], [0.19, 0.48, 27.61], [1.83, 4.43, 26.49], [0.19, 2.49, 25.87], [-3.12, 6.37, 25.66], [1.84, 4.71, 23.8], [0.18, 1.81, 23.63], [-3.1, 6.62, 22.98], [0.18, 3.83, 21.97], [-3.2, 8.62, 21.28], [0.27, 12.53, 20.97], [-1.47, 5.9, 33.17], [-1.46, 9.68, 32.93], [0.18, 7.79, 32.22], [3.48, 5.0, 31.18], [0.18, 9.8, 30.55], [-1.47, 6.95, 30.3], [3.49, 5.27, 28.46], [0.19, 9.15, 28.23], [-1.46, 7.21, 27.61], [0.18, 11.16, 26.49], [-1.46, 9.22, 25.87], [0.19, 6.37, 25.62], [0.18, 11.39, 23.75], [-1.46, 8.61, 23.49], [0.18, 6.7, 22.87], [-1.46, 10.62, 21.72], [0.16, 8.72, 20.74], [-1.45, 5.69, 21.04]], "relaxed_positions_A": [[-3.95, 6.79, 7.17], [-0.98, 11.17, 7.15], [-2.46, 8.98, 7.81], [-1.31, 6.75, 8.62], [1.31, 4.47, 8.62], [0.01, 2.24, 9.07], [-1.2, 11.18, 9.97], [-3.75, 6.76, 9.97], [-2.48, 8.97, 10.75], [-1.21, 6.72, 11.39], [1.22, 4.5, 11.39], [-0.0, 2.24, 12.05], [-3.71, 6.73, 12.84], [-1.24, 11.22, 12.84], [-2.47, 8.98, 13.58], [1.25, 4.5, 14.28], [-1.26, 6.7, 14.31], [-0.0, 2.23, 14.95], [-3.7, 6.74, 15.72], [-1.27, 11.19, 15.73], [-2.49, 8.95, 16.28], [-1.26, 6.71, 17.14], [1.25, 4.44, 17.08], [-0.04, 2.25, 18.08], [-1.46, 11.32, 18.76], [-3.77, 6.68, 18.7], [-2.38, 8.96, 18.97], [0.99, 6.79, 7.17], [-0.98, 4.44, 7.15], [2.48, 8.98, 7.81], [3.64, 6.75, 8.62], [1.31, 11.2, 8.62], [0.01, 8.97, 9.07], [-1.2, 4.45, 9.97], [1.2, 6.76, 9.97], [2.47, 8.97, 10.75], [3.74, 6.72, 11.39], [1.22, 11.23, 11.39], [-0.0, 8.97, 12.05], [1.24, 6.73, 12.84], [-1.24, 4.49, 12.84], [2.47, 8.98, 13.58], [1.25, 11.23, 14.28], [3.68, 6.7, 14.3], [0.0, 8.96, 14.94], [1.25, 6.73, 15.74], [-1.25, 4.45, 15.75], [2.49, 8.96, 16.3], [3.73, 6.71, 17.12], [1.2, 11.2, 17.05], [-0.01, 8.97, 17.89], [-1.64, 4.66, 18.78], [1.46, 6.58, 18.68], [2.34, 9.05, 19.01], [1.87, 5.96, 33.22], [1.87, 9.74, 32.99], [3.52, 7.85, 32.28], [-3.08, 5.06, 31.23], [-1.43, 3.13, 30.6], [1.87, 7.02, 30.35], [-3.08, 5.33, 28.51], [-1.43, 2.48, 28.28], [1.87, 7.27, 27.66], [-1.43, 4.49, 26.55], [1.87, 9.28, 25.93], [3.52, 6.43, 25.71], [-1.43, 4.76, 23.85], [1.87, 8.66, 23.55], [3.53, 6.68, 22.98], [1.91, 10.61, 21.82], [-1.34, 1.95, 21.19], [1.81, 5.84, 21.09], [0.22, 12.7, 33.22], [0.22, 3.01, 32.99], [-3.08, 7.85, 32.28], [0.22, 5.06, 31.23], [1.87, 3.13, 30.6], [-4.73, 7.02, 30.35], [0.22, 5.33, 28.51], [-3.08, 9.21, 28.28], [0.22, 0.54, 27.66], [1.87, 4.49, 26.55], [0.22, 2.55, 25.93], [-3.08, 6.44, 25.72], [1.87, 4.76, 23.82], [0.21, 1.89, 23.65], [-3.07, 6.69, 23.03], [0.21, 3.9, 21.97], [-3.15, 8.7, 21.31], [0.31, 12.59, 21.01], [-1.43, 5.96, 33.22], [-1.43, 9.74, 32.99], [0.22, 7.85, 32.28], [3.52, 5.06, 31.23], [0.22, 9.86, 30.6], [-1.43, 7.02, 30.35], [3.52, 5.33, 28.51], [0.22, 9.21, 28.28], [-1.43, 7.27, 27.66], [0.22, 11.22, 26.55], [-1.43, 9.28, 25.93], [0.22, 6.44, 25.7], [0.22, 11.45, 23.77], [-1.42, 8.69, 23.53], [0.22, 6.75, 22.98], [-1.43, 10.68, 21.75], [0.22, 8.77, 20.84], [-1.41, 5.85, 21.09]], "largest_force_eV_per_A": 0.065}, "notes_on_the_results": {"warnings": ["TaAs₂ has few states at its Fermi level, which its faces, strain or doping can therefore move, and it's calculated without spin–orbit coupling."]}, "run_times": ["structure search with the learned potential PET-MAD and D3 (108 atoms): 196 s on 16 vCPUs (Intel Xeon).", "r²SCAN+rVV10 relaxation of a slab in our DFT code, 5 runs (54 to 108 atoms): 60 to 365 s each on 16 vCPUs (AMD EPYC, Intel Xeon).", "r²SCAN+rVV10 single point of a slab in our DFT code, 2 runs (108 atoms): 271 to 275 s each on 60 vCPUs (AMD EPYC).", "r²SCAN+rVV10 single point of a slab in our DFT code, 3 runs (54 atoms): 208 to 391 s each on 16 vCPUs (Intel Xeon)."]}